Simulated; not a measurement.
{"material": "amorphous Zn₀.₇Be₀.₃O₀.₆₁N₀.₂₆ on Ge", "family": "amorphous insulators on silicon, germanium and other cubic channels", "design": {"channel": "Ge", "host": "Zn", "guest": "Be", "share": 0.3, "nitrogen": 0.3}, "what": "one periodic stack of amorphous Zn₀.₇Be₀.₃O₀.₆₁N₀.₂₆ and Ge(001), with two interfaces", "formula": "Be30Zn70Ge88N30O71", "method": "A stack is periodic, with two abrupt interfaces on Ge(001), and has no native oxide, interlayer, hydrogen or fixed charge. The insulator has just enough extra anions to take the electrons of the faces' cut bonds. The insulator was melted and quenched between the faces by the learned potential PET-MAD, with every mass set to 25 u, under restraints that keep the channel whole, its back bonds free of anions, the anions apart and the film unpolarised. Then r²SCAN relaxed it for up to about eight steps at one k-point, with the channel's inner planes held, and lined up the two sides by the potentials at their atoms. The insulator's edges are medians over 6 cells of the glass alone, which PET-MAD quenched and r²SCAN relaxed. They are from PBE0 with 1/ε∞ of exact exchange, in one snapshot of PET-MAD's zero-point and 300 K vibrations. The channel's edges are HSE06's at r²SCAN's lattice, with the valence edge raised as spin–orbit coupling raises r²SCAN's. The code is our DFT code, but for the channel's lattice and spin–orbit shift and the glass's ε∞, which are VASP's.", "check_against_measurements": {"summary": "This method failed its check, against internal photoemission from one group on 12 channels and photoemission from seven groups on silicon. Between channels, a change in the insulator's conduction edge over the channel's valence edge was 0.68 eV off (root mean square), where 0.5 was allowed and predicting no change gives 0.70. A change of insulator was 0.69 eV off for electrons, against 0.64, and 0.87 for holes, against 0.92. Without silica, both were about twice as far off as predicting no change. Against internal photoemission, the conduction edges of insulators other than silica lay 0.5 eV too low on silicon, on average, and 0.5 eV too high on germanium. Barriers for holes were 0.7 eV too high on average, and Al₂O₃'s and HfO₂'s on silicon 0.9 to 2.3 eV too high. Nine of the alloy channels weren't compared, SiGe among them. The channel's gap, which the barrier for electrons subtracts, is unchecked, as are the density, the permittivity and the bonds.", "properties": {}}, "caveats": ["The potential feels no long-range field, and it sets where the ions near the interface end up, and so the interface's dipole. Melting eight pairs again in r²SCAN moved their mean barriers by up to 0.7 eV, and the standard errors leave that out.", "A stack has a gap if r²SCAN gives it over 0.3 eV at its one k-point. The others are averaged in, and the mean is unsound if they are the majority.", "By our own rule, a cell is partly crystallised if its cations' strongest Bragg peak is over half a perfect crystal's. Glassy ones have 0.15 to 0.4 of it, and some lie between.", "The hybrid's gaps of these glasses can miss those of real films by about 2 eV either way. Silica's is 9.9 eV against a measured 8.9 (Afanas'ev and Stesmans, 2000)."], "this_stack": {"electron_barrier_ev": null, "hole_barrier_ev": null, "r2scan_gap_at_one_k_point_ev": 0.219}, "mean_of_all_stacks": {"electron_barrier_ev": null, "hole_barrier_ev": null, "percent_with_a_gap": 40.0}, "partly_crystallised": false, "strongest_bragg_peak_of_the_cations": 0.103, "mean_atom_of_the_channel_faces": {"bonds_to_insulator_anions": 1.938, "bonds_to_insulator_cations": 0.188, "bonds_along_the_face": 0.0, "share_with_under_four_bonds": 0.062}, "largest_force_left_ev_angstrom": 0.096, "quench_ps": 15.9, "structure_from_learned_potential": {"lattice_angstrom": [[11.361, 0.0, 0.0], [0.0, 11.361, 0.0], [0.0, 0.0, 34.603]], "sites_fractional": [["Ge", 0.9969, 0.0061, 0.4063], ["Ge", 0.2263, 0.2106, 0.4132], ["Ge", 0.9654, 0.4656, 0.4185], ["Ge", 0.2803, 0.7684, 0.4107], ["Ge", 0.489, 0.9991, 0.4161], ["Ge", 0.7651, 0.2838, 0.3988], ["Ge", 0.4967, 0.5166, 0.4067], ["Ge", 0.7872, 0.7958, 0.4285], ["Ge", 0.1194, 0.3709, 0.3746], ["Ge", 0.3724, 0.1183, 0.3691], ["Ge", 0.1259, 0.8712, 0.3696], ["Ge", 0.3821, 0.6401, 0.3651], ["Ge", 0.6132, 0.3868, 0.3644], ["Ge", 0.8816, 0.1359, 0.364], ["Ge", 0.6397, 0.8799, 0.377], ["Ge", 0.8699, 0.636, 0.3786], ["Ge", 0.0098, 0.2565, 0.3266], ["Ge", 0.2488, 0.9961, 0.328], ["Ge", 0.9985, 0.7436, 0.331], ["Ge", 0.2488, 0.5008, 0.3313], ["Ge", 0.4954, 0.2474, 0.3282], ["Ge", 0.7492, 0.003, 0.3297], ["Ge", 0.5135, 0.7644, 0.3291], ["Ge", 0.7545, 0.5101, 0.33], ["Ge", 0.125, 0.125, 0.2873], ["Ge", 0.375, 0.375, 0.2873], ["Ge", 0.125, 0.625, 0.2873], ["Ge", 0.375, 0.875, 0.2873], ["Ge", 0.625, 0.125, 0.2873], ["Ge", 0.875, 0.375, 0.2873], ["Ge", 0.625, 0.625, 0.2873], ["Ge", 0.875, 0.875, 0.2873], ["Ge", 0.0, 0.0, 0.2462], ["Ge", 0.25, 0.25, 0.2462], ["Ge", 0.0, 0.5, 0.2462], ["Ge", 0.25, 0.75, 0.2462], ["Ge", 0.5, 0.0, 0.2462], ["Ge", 0.75, 0.25, 0.2462], ["Ge", 0.5, 0.5, 0.2462], ["Ge", 0.75, 0.75, 0.2462], ["Ge", 0.125, 0.375, 0.2052], ["Ge", 0.375, 0.125, 0.2052], ["Ge", 0.125, 0.875, 0.2052], ["Ge", 0.375, 0.625, 0.2052], ["Ge", 0.625, 0.375, 0.2052], ["Ge", 0.875, 0.125, 0.2052], ["Ge", 0.625, 0.875, 0.2052], ["Ge", 0.875, 0.625, 0.2052], ["Ge", 0.0, 0.25, 0.1642], ["Ge", 0.25, 0.0, 0.1642], ["Ge", 0.0, 0.75, 0.1642], ["Ge", 0.25, 0.5, 0.1642], ["Ge", 0.5, 0.25, 0.1642], ["Ge", 0.75, 0.0, 0.1642], ["Ge", 0.5, 0.75, 0.1642], ["Ge", 0.75, 0.5, 0.1642], ["Ge", 0.125, 0.125, 0.1231], ["Ge", 0.375, 0.375, 0.1231], ["Ge", 0.125, 0.625, 0.1231], ["Ge", 0.375, 0.875, 0.1231], ["Ge", 0.625, 0.125, 0.1231], ["Ge", 0.875, 0.375, 0.1231], ["Ge", 0.625, 0.625, 0.1231], ["Ge", 0.875, 0.875, 0.1231], ["Ge", 0.0012, 0.9987, 0.0789], ["Ge", 0.2557, 0.2483, 0.0812], ["Ge", 0.0074, 0.4911, 0.0819], ["Ge", 0.2475, 0.7561, 0.0807], ["Ge", 0.5041, 0.9982, 0.0803], ["Ge", 0.7585, 0.2479, 0.0811], ["Ge", 0.4967, 0.502, 0.0822], ["Ge", 0.7529, 0.7515, 0.0829], ["Ge", 0.1429, 0.3781, 0.0386], ["Ge", 0.3814, 0.1268, 0.0391], ["Ge", 0.1215, 0.872, 0.0351], ["Ge", 0.377, 0.6336, 0.0412], ["Ge", 0.6335, 0.3822, 0.0444], ["Ge", 0.8881, 0.1323, 0.0357], ["Ge", 0.6485, 0.8877, 0.04], ["Ge", 0.8811, 0.6229, 0.0461], ["Ge", 0.0395, 0.2405, 0.9951], ["Ge", 0.2407, 0.0183, 0.997], ["Ge", 0.0067, 0.7143, 0.9987], ["Ge", 0.2393, 0.5324, 0.9964], ["Ge", 0.5323, 0.2444, 0.0033], ["Ge", 0.7555, 0.0223, 0.992], ["Ge", 0.5329, 0.7421, 0.0058], ["Ge", 0.7417, 0.5238, 0.0039], ["Be", 0.9205, 0.1034, 0.5861], ["O", 0.2537, 0.9052, 0.7711], ["Be", 0.8259, 0.135, 0.5198], ["Zn", 0.2949, 0.7561, 0.7509], ["O", 0.066, 0.9916, 0.8052], ["N", 0.416, 0.4871, 0.6404], ["N", 0.7873, 0.9955, 0.9416], ["Zn", 0.6783, 0.3888, 0.7772], ["Be", 0.3205, 0.1678, 0.745], ["Zn", 0.9208, 0.9257, 0.4911], ["Zn", 0.8067, 0.6772, 0.603], ["Be", 0.5492, 0.2399, 0.7464], ["Zn", 0.4234, 0.0943, 0.5921], ["N", 0.8396, 0.9458, 0.801], ["O", 0.7096, 0.1866, 0.4343], ["O", 0.9072, 0.6076, 0.6464], ["O", 0.5389, 0.3305, 0.472], ["Zn", 0.2512, 0.2128, 0.5398], ["O", 0.6324, 0.6332, 0.9842], ["O", 0.2691, 0.0517, 0.571], ["O", 0.308, 0.8333, 0.533], ["Zn", 0.67, 0.9286, 0.5686], ["Zn", 0.6294, 0.8156, 0.6507], ["N", 0.0062, 0.8435, 0.8865], ["Zn", 0.3069, 0.5839, 0.8185], ["O", 0.1944, 0.5703, 0.5282], ["N", 0.7382, 0.8317, 0.61], ["O", 0.2647, 0.9843, 0.86], ["O", 0.9135, 0.1533, 0.4814], ["O", 0.4831, 0.5498, 0.8118], ["N", 0.3042, 0.2491, 0.8927], ["N", 0.9039, 0.909, 0.4355], ["Zn", 0.0075, 0.8218, 0.5616], ["O", 0.2122, 0.1905, 0.7181], ["O", 0.4938, 0.4003, 0.8751], ["Be", 0.5499, 0.0383, 0.8666], ["Zn", 0.3101, 0.619, 0.6261], ["Zn", 0.9787, 0.4823, 0.9452], ["N", 0.8498, 0.7139, 0.7451], ["Zn", 0.0722, 0.5669, 0.5677], ["O", 0.3686, 0.4426, 0.4258], ["Be", 0.7286, 0.315, 0.6903], ["O", 0.4922, 0.6491, 0.8827], ["O", 0.0483, 0.3032, 0.8545], ["Be", 0.6376, 0.6838, 0.8663], ["Be", 0.496, 0.6979, 0.8056], ["Zn", 0.1704, 0.8683, 0.8856], ["Be", 0.534, 0.5216, 0.8562], ["O", 0.7449, 0.4586, 0.683], ["Zn", 0.5656, 0.0122, 0.7158], ["O", 0.0327, 0.9296, 0.7344], ["Zn", 0.1079, 0.8856, 0.6882], ["Be", 0.6758, 0.551, 0.7069], ["Zn", 0.221, 0.2936, 0.8419], ["Zn", 0.4786, 0.7187, 0.7039], ["Zn", 0.1837, 0.286, 0.9262], ["Zn", 0.9139, 0.2382, 0.8238], ["O", 0.5121, 0.9825, 0.8224], ["Zn", 0.0653, 0.4729, 0.8424], ["O", 0.1476, 0.1329, 0.9777], ["N", 0.7339, 0.0026, 0.7216], ["Zn", 0.8835, 0.9214, 0.6202], ["O", 0.6235, 0.7444, 0.8196], ["O", 0.6333, 0.5374, 0.7511], ["Zn", 0.6368, 0.9823, 0.4947], ["Zn", 0.6479, 0.2963, 0.8584], ["Zn", 0.8118, 0.515, 0.8356], ["N", 0.3676, 0.8897, 0.4342], ["O", 0.9541, 0.4552, 0.54], ["O", 0.0034, 0.0015, 0.5769], ["Be", 0.4331, 0.2794, 0.8751], ["Be", 0.041, 0.6894, 0.639], ["Zn", 0.4939, 0.2143, 0.674], ["O", 0.1358, 0.5942, 0.6195], ["N", 0.8629, 0.1068, 0.6295], ["O", 0.2556, 0.3673, 0.5669], ["Zn", 0.0449, 0.3791, 0.5019], ["O", 0.5049, 0.8809, 0.6821], ["N", 0.8011, 0.4881, 0.9548], ["Be", 0.8687, 0.565, 0.5332], ["N", 0.219, 0.4474, 0.8106], ["O", 0.6715, 0.5485, 0.8606], ["Zn", 0.7176, 0.6848, 0.7768], ["N", 0.7383, 0.5564, 0.5142], ["Zn", 0.1433, 0.9846, 0.6068], ["Zn", 0.4594, 0.1396, 0.8072], ["O", 0.4706, 0.796, 0.9608], ["O", 0.3014, 0.97, 0.9522], ["O", 0.371, 0.7407, 0.8269], ["Zn", 0.5943, 0.2071, 0.5466], ["O", 0.308, 0.0304, 0.4978], ["O", 0.0709, 0.4798, 0.4575], ["Zn", 0.2621, 0.1212, 0.6699], ["Be", 0.4647, 0.3445, 0.5159], ["O", 0.5919, 0.5758, 0.441], ["Zn", 0.7658, 0.6507, 0.9361], ["Zn", 0.6577, 0.6987, 0.507], ["N", 0.5652, 0.8298, 0.522], ["Zn", 0.9691, 0.2306, 0.9021], ["O", 0.462, 0.6984, 0.7597], ["N", 0.5254, 0.0716, 0.4632], ["O", 0.7241, 0.5173, 0.608], ["Zn", 0.192, 0.4838, 0.7554], ["Zn", 0.1988, 0.0802, 0.8176], ["O", 0.7095, 0.2089, 0.5032], ["Be", 0.3829, 0.7208, 0.8708], ["Zn", 0.0649, 0.458, 0.6533], ["Zn", 0.3583, 0.9115, 0.8161], ["Zn", 0.3494, 0.8627, 0.6542], ["O", 0.3042, 0.7035, 0.6934], ["O", 0.3895, 0.4727, 0.7437], ["O", 0.2389, 0.6895, 0.4534], ["O", 0.3301, 0.2271, 0.4524], ["N", 0.8387, 0.3739, 0.4384], ["Zn", 0.6623, 0.4764, 0.5566], ["Be", 0.1183, 0.9302, 0.7685], ["Zn", 0.3402, 0.0778, 0.9015], ["O", 0.6275, 0.1192, 0.9891], ["O", 0.5293, 0.2923, 0.7879], ["O", 0.1516, 0.6544, 0.7534], ["N", 0.5877, 0.076, 0.5826], ["O", 0.8985, 0.7478, 0.963], ["Zn", 0.6564, 0.9065, 0.9138], ["O", 0.352, 0.4238, 0.4993], ["O", 0.6884, 0.0175, 0.8686], ["N", 0.498, 0.9959, 0.912], ["Zn", 0.5838, 0.5142, 0.6403], ["Zn", 0.6835, 0.927, 0.8179], ["O", 0.4225, 0.2082, 0.523], ["N", 0.5346, 0.3007, 0.9538], ["Zn", 0.4261, 0.8649, 0.4879], ["Be", 0.4257, 0.9164, 0.9429], ["N", 0.3166, 0.5205, 0.9486], ["O", 0.9, 0.1163, 0.8711], ["Zn", 0.187, 0.733, 0.507], ["O", 0.1698, 0.4958, 0.6979], ["Be", 0.282, 0.9684, 0.5357], ["Zn", 0.573, 0.1412, 0.9316], ["O", 0.3722, 0.2035, 0.6341], ["O", 0.6405, 0.2643, 0.6557], ["O", 0.0184, 0.8099, 0.6174], ["Be", 0.2726, 0.4575, 0.5339], ["Zn", 0.9814, 0.6896, 0.8671], ["Zn", 0.231, 0.9882, 0.4516], ["Zn", 0.3701, 0.3609, 0.7883], ["O", 0.7879, 0.9896, 0.5214], ["Zn", 0.2466, 0.5201, 0.4608], ["O", 0.2805, 0.7395, 0.8987], ["Be", 0.3984, 0.1313, 0.4853], ["Zn", 0.0697, 0.1866, 0.7432], ["O", 0.7213, 0.2255, 0.9056], ["Zn", 0.3498, 0.4779, 0.6903], ["Zn", 0.6928, 0.463, 0.4681], ["O", 0.0695, 0.7163, 0.6837], ["Be", 0.9423, 0.0381, 0.7892], ["N", 0.9535, 0.5893, 0.8232], ["Zn", 0.7982, 0.158, 0.7429], ["Be", 0.0477, 0.1604, 0.4767], ["Be", 0.8983, 0.2431, 0.6516], ["N", 0.9381, 0.1725, 0.7734], ["O", 0.5151, 0.1797, 0.8611], ["N", 0.2999, 0.1909, 0.793], ["Zn", 0.4525, 0.7948, 0.5639], ["N", 0.4568, 0.1496, 0.7251], ["O", 0.6711, 0.2817, 0.7326], ["Zn", 0.3753, 0.3629, 0.6053], ["N", 0.1023, 0.6027, 0.976], ["O", 0.5352, 0.372, 0.5555], ["O", 0.0496, 0.5478, 0.8964], ["O", 0.7704, 0.3477, 0.8232], ["Zn", 0.9322, 0.9333, 0.8468], ["O", 0.0594, 0.8465, 0.5104], ["N", 0.1107, 0.0983, 0.4361], ["Be", 0.4921, 0.5533, 0.7636], ["O", 0.8519, 0.2391, 0.6924], ["O", 0.6148, 0.648, 0.6806], ["Zn", 0.8464, 0.8886, 0.7465], ["O", 0.7082, 0.7529, 0.8981], ["Be", 0.169, 0.6443, 0.7045], ["O", 0.9206, 0.6657, 0.5584], ["O", 0.874, 0.1949, 0.558], ["Be", 0.4013, 0.3514, 0.4589], ["Be", 0.8285, 0.4793, 0.644], ["Be", 0.8063, 0.2273, 0.4666], ["Zn", 0.9862, 0.6632, 0.7745], ["Zn", 0.8975, 0.671, 0.6964], ["Zn", 0.6928, 0.1509, 0.6182], ["Zn", 0.9076, 0.8846, 0.9289], ["N", 0.0298, 0.3119, 0.9465], ["Be", 0.7774, 0.0988, 0.8921], ["Zn", 0.9199, 0.3408, 0.58], ["Zn", 0.4237, 0.6499, 0.9351], ["Zn", 0.6973, 0.361, 0.9394], ["O", 0.121, 0.234, 0.5045], ["Zn", 0.1831, 0.6133, 0.9222], ["N", 0.2169, 0.9663, 0.6557], ["O", 0.406, 0.7571, 0.6136], ["Be", 0.6073, 0.2048, 0.4661], ["Zn", 0.8073, 0.0581, 0.6779], ["N", 0.9339, 0.3703, 0.6332], ["Zn", 0.416, 0.3967, 0.9324]]}, "structure_after_r2scan": {"lattice_angstrom": [[11.361, 0.0, 0.0], [0.0, 11.361, 0.0], [0.0, 0.0, 34.603]], "sites_fractional": [["Ge", 0.9881, 0.0011, 0.4061], ["Ge", 0.2124, 0.2022, 0.415], ["Ge", 0.9688, 0.4699, 0.4157], ["Ge", 0.27, 0.7629, 0.4102], ["Ge", 0.4745, 0.9923, 0.4187], ["Ge", 0.7647, 0.282, 0.4016], ["Ge", 0.495, 0.508, 0.409], ["Ge", 0.7814, 0.79, 0.4306], ["Ge", 0.1197, 0.3675, 0.3731], ["Ge", 0.3664, 0.1162, 0.3695], ["Ge", 0.1185, 0.8675, 0.3693], ["Ge", 0.3812, 0.6348, 0.3668], ["Ge", 0.613, 0.3821, 0.366], ["Ge", 0.8747, 0.1336, 0.3649], ["Ge", 0.6306, 0.8759, 0.3762], ["Ge", 0.8646, 0.6353, 0.3757], ["Ge", 0.0048, 0.2524, 0.3268], ["Ge", 0.2458, 0.9926, 0.3284], ["Ge", 0.9937, 0.7414, 0.3297], ["Ge", 0.2491, 0.4993, 0.331], ["Ge", 0.4937, 0.2452, 0.3289], ["Ge", 0.7445, 0.9992, 0.3299], ["Ge", 0.5088, 0.7608, 0.329], ["Ge", 0.751, 0.5058, 0.3297], ["Ge", 0.125, 0.125, 0.2873], ["Ge", 0.375, 0.375, 0.2873], ["Ge", 0.125, 0.625, 0.2873], ["Ge", 0.375, 0.875, 0.2873], ["Ge", 0.625, 0.125, 0.2873], ["Ge", 0.875, 0.375, 0.2873], ["Ge", 0.625, 0.625, 0.2873], ["Ge", 0.875, 0.875, 0.2873], ["Ge", 0.0, 0.0, 0.2462], ["Ge", 0.25, 0.25, 0.2462], ["Ge", 0.0, 0.5, 0.2462], ["Ge", 0.25, 0.75, 0.2462], ["Ge", 0.5, 0.0, 0.2462], ["Ge", 0.75, 0.25, 0.2462], ["Ge", 0.5, 0.5, 0.2462], ["Ge", 0.75, 0.75, 0.2462], ["Ge", 0.125, 0.375, 0.2052], ["Ge", 0.375, 0.125, 0.2052], ["Ge", 0.125, 0.875, 0.2052], ["Ge", 0.375, 0.625, 0.2052], ["Ge", 0.625, 0.375, 0.2052], ["Ge", 0.875, 0.125, 0.2052], ["Ge", 0.625, 0.875, 0.2052], ["Ge", 0.875, 0.625, 0.2052], ["Ge", 0.0, 0.25, 0.1642], ["Ge", 0.25, 0.0, 0.1642], ["Ge", 0.0, 0.75, 0.1642], ["Ge", 0.25, 0.5, 0.1642], ["Ge", 0.5, 0.25, 0.1642], ["Ge", 0.75, 0.0, 0.1642], ["Ge", 0.5, 0.75, 0.1642], ["Ge", 0.75, 0.5, 0.1642], ["Ge", 0.125, 0.125, 0.1231], ["Ge", 0.375, 0.375, 0.1231], ["Ge", 0.125, 0.625, 0.1231], ["Ge", 0.375, 0.875, 0.1231], ["Ge", 0.625, 0.125, 0.1231], ["Ge", 0.875, 0.375, 0.1231], ["Ge", 0.625, 0.625, 0.1231], ["Ge", 0.875, 0.875, 0.1231], ["Ge", 0.9999, 0.9984, 0.0796], ["Ge", 0.2533, 0.2485, 0.0817], ["Ge", 0.0054, 0.492, 0.0824], ["Ge", 0.246, 0.7552, 0.0812], ["Ge", 0.501, 0.9993, 0.0813], ["Ge", 0.7566, 0.2484, 0.0817], ["Ge", 0.4956, 0.5016, 0.0828], ["Ge", 0.7509, 0.7511, 0.0837], ["Ge", 0.1356, 0.3744, 0.0389], ["Ge", 0.3763, 0.1248, 0.0395], ["Ge", 0.1151, 0.8673, 0.0357], ["Ge", 0.3705, 0.6279, 0.0416], ["Ge", 0.628, 0.3782, 0.0446], ["Ge", 0.8806, 0.1276, 0.0367], ["Ge", 0.6396, 0.8832, 0.0416], ["Ge", 0.874, 0.6196, 0.0465], ["Ge", 0.0305, 0.2353, 0.9962], ["Ge", 0.2331, 0.0144, 0.999], ["Ge", 0.999, 0.7083, 0.999], ["Ge", 0.2318, 0.5265, 0.9972], ["Ge", 0.5263, 0.2405, 0.0038], ["Ge", 0.7442, 0.0155, 0.9951], ["Ge", 0.5245, 0.7382, 0.0071], ["Ge", 0.7342, 0.5199, 0.0042], ["Be", 0.9036, 0.0875, 0.5886], ["O", 0.2379, 0.8953, 0.7713], ["Be", 0.8023, 0.1093, 0.5259], ["Zn", 0.2782, 0.7449, 0.7515], ["O", 0.05, 0.9803, 0.8059], ["N", 0.3993, 0.4708, 0.6418], ["N", 0.7738, 0.9821, 0.9459], ["Zn", 0.6617, 0.3789, 0.7768], ["Be", 0.3007, 0.1563, 0.7451], ["Zn", 0.9039, 0.9228, 0.4921], ["Zn", 0.7917, 0.6602, 0.6035], ["Be", 0.531, 0.2288, 0.7466], ["Zn", 0.402, 0.0777, 0.5935], ["N", 0.823, 0.9353, 0.8016], ["O", 0.6994, 0.1856, 0.436], ["O", 0.8929, 0.592, 0.6472], ["O", 0.5207, 0.3143, 0.4732], ["Zn", 0.2302, 0.1998, 0.5391], ["O", 0.6251, 0.6301, 0.9863], ["O", 0.2499, 0.0365, 0.572], ["O", 0.2885, 0.8231, 0.5317], ["Zn", 0.6597, 0.9165, 0.5733], ["Zn", 0.613, 0.7952, 0.6519], ["N", 0.9932, 0.8372, 0.8875], ["Zn", 0.294, 0.5732, 0.8188], ["O", 0.1769, 0.5578, 0.5282], ["N", 0.725, 0.8144, 0.6123], ["O", 0.2506, 0.9776, 0.8606], ["O", 0.8964, 0.1206, 0.4849], ["O", 0.4692, 0.5423, 0.813], ["N", 0.2892, 0.2414, 0.8933], ["N", 0.8921, 0.9063, 0.4352], ["Zn", 0.9867, 0.8125, 0.5616], ["O", 0.192, 0.1777, 0.7182], ["O", 0.477, 0.3939, 0.8759], ["Be", 0.5349, 0.032, 0.8671], ["Zn", 0.2957, 0.6057, 0.6278], ["Zn", 0.9677, 0.4764, 0.9457], ["N", 0.8314, 0.7022, 0.7453], ["Zn", 0.0598, 0.5525, 0.57], ["O", 0.3642, 0.4354, 0.4264], ["Be", 0.712, 0.3025, 0.6908], ["O", 0.478, 0.6427, 0.8835], ["O", 0.032, 0.2977, 0.8557], ["Be", 0.6237, 0.6769, 0.867], ["Be", 0.4805, 0.6897, 0.8065], ["Zn", 0.157, 0.8618, 0.8863], ["Be", 0.5183, 0.5156, 0.8573], ["O", 0.7275, 0.4455, 0.6832], ["Zn", 0.5434, 0.002, 0.7151], ["O", 0.0153, 0.9208, 0.7352], ["Zn", 0.0913, 0.8723, 0.6894], ["Be", 0.6579, 0.5383, 0.707], ["Zn", 0.2041, 0.2844, 0.8422], ["Zn", 0.4617, 0.7053, 0.7048], ["Zn", 0.1686, 0.2829, 0.9257], ["Zn", 0.901, 0.2325, 0.8236], ["O", 0.4962, 0.9739, 0.8237], ["Zn", 0.0506, 0.4672, 0.8428], ["O", 0.1384, 0.1276, 0.9801], ["N", 0.7115, 0.9922, 0.7238], ["Zn", 0.8701, 0.9046, 0.623], ["O", 0.6078, 0.7354, 0.8206], ["O", 0.6161, 0.5272, 0.7513], ["Zn", 0.6068, 0.9641, 0.4998], ["Zn", 0.6295, 0.2946, 0.8573], ["Zn", 0.7961, 0.5085, 0.8363], ["N", 0.3529, 0.8848, 0.4342], ["O", 0.942, 0.4425, 0.5411], ["O", 0.9867, 0.9886, 0.577], ["Be", 0.4173, 0.2723, 0.8753], ["Be", 0.0266, 0.6755, 0.6399], ["Zn", 0.4753, 0.2069, 0.6739], ["O", 0.1213, 0.5796, 0.6213], ["N", 0.8477, 0.0883, 0.632], ["O", 0.235, 0.3555, 0.5668], ["Zn", 0.0367, 0.3857, 0.5001], ["O", 0.4878, 0.8662, 0.6823], ["N", 0.7905, 0.4837, 0.9553], ["Be", 0.8593, 0.5537, 0.5351], ["N", 0.2031, 0.438, 0.8115], ["O", 0.6568, 0.54, 0.8625], ["Zn", 0.6997, 0.6727, 0.7775], ["N", 0.732, 0.5476, 0.5149], ["Zn", 0.1253, 0.9671, 0.6079], ["Zn", 0.4431, 0.1304, 0.8081], ["O", 0.4605, 0.7912, 0.9625], ["O", 0.2913, 0.9652, 0.9542], ["O", 0.3558, 0.7321, 0.8279], ["Zn", 0.5711, 0.1928, 0.5496], ["O", 0.2813, 0.0299, 0.4992], ["O", 0.0675, 0.486, 0.456], ["Zn", 0.2443, 0.1069, 0.6707], ["Be", 0.4528, 0.3328, 0.5162], ["O", 0.5888, 0.5663, 0.4439], ["Zn", 0.7565, 0.6461, 0.936], ["Zn", 0.6383, 0.6812, 0.5073], ["N", 0.5396, 0.809, 0.5198], ["Zn", 0.9534, 0.2235, 0.9029], ["O", 0.4458, 0.6893, 0.7607], ["N", 0.509, 0.0633, 0.4649], ["O", 0.7101, 0.5009, 0.6081], ["Zn", 0.171, 0.473, 0.7568], ["Zn", 0.1808, 0.0718, 0.818], ["O", 0.6889, 0.1773, 0.5055], ["Be", 0.3687, 0.7142, 0.8716], ["Zn", 0.0463, 0.4444, 0.6552], ["Zn", 0.3421, 0.9024, 0.8166], ["Zn", 0.3336, 0.8497, 0.6541], ["O", 0.2875, 0.6862, 0.6941], ["O", 0.3733, 0.4647, 0.7454], ["O", 0.2389, 0.6861, 0.4547], ["O", 0.3133, 0.2209, 0.4537], ["N", 0.8432, 0.3837, 0.4352], ["Zn", 0.6523, 0.462, 0.5554], ["Be", 0.1027, 0.9207, 0.7689], ["Zn", 0.3268, 0.0706, 0.9021], ["O", 0.6189, 0.1148, 0.9904], ["O", 0.5125, 0.2812, 0.7881], ["O", 0.1343, 0.6445, 0.7542], ["N", 0.5675, 0.0586, 0.5845], ["O", 0.8915, 0.7388, 0.9631], ["Zn", 0.6461, 0.9029, 0.9149], ["O", 0.3394, 0.4163, 0.5], ["O", 0.6741, 0.0134, 0.8686], ["N", 0.486, 0.9896, 0.9128], ["Zn", 0.5686, 0.4911, 0.6404], ["Zn", 0.6659, 0.9179, 0.8182], ["O", 0.4037, 0.1981, 0.5247], ["N", 0.5267, 0.2951, 0.9542], ["Zn", 0.4021, 0.8297, 0.486], ["Be", 0.4152, 0.9117, 0.9442], ["N", 0.3073, 0.5152, 0.9494], ["O", 0.8878, 0.1106, 0.8701], ["Zn", 0.1639, 0.7208, 0.5075], ["O", 0.1506, 0.4831, 0.6997], ["Be", 0.2624, 0.9576, 0.5356], ["Zn", 0.5646, 0.135, 0.9317], ["O", 0.3517, 0.1904, 0.6346], ["O", 0.6241, 0.2536, 0.6556], ["O", 0.0063, 0.7968, 0.618], ["Be", 0.2572, 0.4461, 0.5344], ["Zn", 0.9667, 0.6832, 0.8682], ["Zn", 0.2147, 0.9785, 0.4532], ["Zn", 0.3513, 0.3482, 0.7873], ["O", 0.7662, 0.9677, 0.5255], ["Zn", 0.2448, 0.5161, 0.4614], ["O", 0.2687, 0.7343, 0.9004], ["Be", 0.3795, 0.1229, 0.4871], ["Zn", 0.048, 0.1745, 0.742], ["O", 0.7095, 0.2231, 0.9039], ["Zn", 0.3328, 0.4702, 0.6921], ["Zn", 0.717, 0.4692, 0.4655], ["O", 0.0524, 0.7034, 0.6846], ["Be", 0.9266, 0.0268, 0.7895], ["N", 0.9377, 0.5841, 0.8242], ["Zn", 0.7782, 0.1477, 0.7442], ["Be", 0.0288, 0.151, 0.4784], ["Be", 0.8824, 0.2266, 0.6531], ["N", 0.9201, 0.1614, 0.774], ["O", 0.5004, 0.1735, 0.8618], ["N", 0.2832, 0.181, 0.7934], ["Zn", 0.433, 0.7819, 0.5635], ["N", 0.4369, 0.1405, 0.7252], ["O", 0.6523, 0.271, 0.7326], ["Zn", 0.3451, 0.3493, 0.6079], ["N", 0.0944, 0.5956, 0.9774], ["O", 0.5255, 0.3596, 0.5548], ["O", 0.0376, 0.5415, 0.8974], ["O", 0.7549, 0.3419, 0.8225], ["Zn", 0.9155, 0.921, 0.8472], ["O", 0.0402, 0.8363, 0.5099], ["N", 0.0962, 0.093, 0.4368], ["Be", 0.4765, 0.5439, 0.7647], ["O", 0.8343, 0.2258, 0.6937], ["O", 0.5961, 0.6334, 0.6807], ["Zn", 0.8251, 0.8765, 0.7474], ["O", 0.695, 0.7474, 0.8986], ["Be", 0.151, 0.6313, 0.7056], ["O", 0.9106, 0.6537, 0.5601], ["O", 0.8495, 0.1781, 0.5614], ["Be", 0.3897, 0.3417, 0.4596], ["Be", 0.8126, 0.4646, 0.6442], ["Be", 0.7796, 0.1743, 0.4713], ["Zn", 0.9697, 0.6569, 0.775], ["Zn", 0.8801, 0.6581, 0.6968], ["Zn", 0.6764, 0.1352, 0.6196], ["Zn", 0.8959, 0.8804, 0.9297], ["N", 0.0163, 0.3043, 0.9475], ["Be", 0.7612, 0.1036, 0.8857], ["Zn", 0.9063, 0.326, 0.5802], ["Zn", 0.4114, 0.6468, 0.9363], ["Zn", 0.6871, 0.3572, 0.9388], ["O", 0.0974, 0.2328, 0.5043], ["Zn", 0.1717, 0.6065, 0.9228], ["N", 0.2006, 0.9518, 0.6567], ["O", 0.3876, 0.7435, 0.6131], ["Be", 0.5888, 0.1946, 0.4677], ["Zn", 0.7877, 0.04, 0.6797], ["N", 0.9179, 0.3535, 0.6341], ["Zn", 0.4076, 0.3919, 0.9326]]}, "definitions": "The barrier for holes is the channel's valence edge less the insulator's, and that for electrons is the insulator's conduction edge less the channel's. By our own rule, the glass's valence edge passes over one filled level for every 20 anions, which in oxides usually puts it 0.2 to 0.7 eV under the highest, and with nitrogen can put it further. Its conduction edge passes over up to as many empty levels that are spread over fewer than ten atoms.", "notes_on_the_results": {"why_null": "Most of this design's stacks have no gap, so charge can cross their interfaces and pin the line-up. The mean barriers are left null, as are those of each stack with no gap."}, "run_times": ["r²SCAN and HSE06 on the channel's crystal in our DFT code (8 atoms): 44 s on 16 vCPUs (Intel Xeon).", "melt, quench and vibrations of the glass with PET-MAD, 6 runs (155 atoms): 3,499 to 4,395 s each on 4 vCPUs (AMD EPYC, Intel Xeon).", "r²SCAN relaxation of the glass in our DFT code, 6 runs (155 atoms): 260 to 1,601 s each on 16 vCPUs (AMD EPYC, Intel Xeon).", "levels of the glass in our DFT code, once with HSE06 and twice with dielectric-dependent PBE0, 6 runs (155 atoms): 581 to 1,586 s each on 16 vCPUs (AMD EPYC, Intel Xeon).", "melt and quench of the insulator on the channel with PET-MAD, 10 runs (289 atoms): 755 to 1,729 s each on 16 vCPUs (AMD EPYC, Intel Xeon).", "r²SCAN relaxation of the stack in our DFT code, 10 runs (289 atoms): 362 to 996 s each on 16 vCPUs (AMD EPYC, Intel Xeon)."]}